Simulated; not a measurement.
{"material": "amorphous C₇₂B₂₈ at 2.901 g/cm³", "nominal_atomic_percent": {"B": 28.0, "C": 72.0}, "how_its_cells_were_made": "Learned potentials (NEPs) cooled 6 melts of about 100 atoms (starting temperature 4200 to 4800 K) at 9.2 to 39 K/ps, at the stated density. Of several coolings of each, the amorphous one of lowest energy was annealed by the learned potential PET-MAD. The amorphous ones were 6 from NEP89. VASP, in r²SCAN+rVV10 without spin, then relaxed each glass's atoms at 0 K. Springs hindered gas molecules from forming while it was hot. The density is an input. So fast a quench leaves far more dangling bonds than a real film has, and the composition may really crystallise or unmix.", "cell": "Number 4 of 6. One cell's values scatter about the glass's.", "atoms_in_the_cell": {"B": 28, "C": 72}, "structure": {"method": "A learned potential's quench, last relaxed in r²SCAN+rVV10 by our DFT code.", "cubic_cell_side_angstrom": 8.743, "positions_angstrom": {"B": [[0.29, 5.15, 7.34], [7.12, 5.74, 0.33], [3.72, 1.28, 7.57], [0.17, 7.31, 7.29], [1.57, 2.63, 1.76], [5.06, 7.34, 8.22], [6.38, 3.01, 3.04], [3.19, 7.85, 7.93], [7.41, 0.77, 8.32], [2.86, 1.27, 2.02], [6.98, 3.63, 7.7], [6.09, 4.96, 3.81], [7.33, 6.8, 3.82], [1.07, 1.89, 5.62], [3.32, 4.97, 6.29], [1.18, 0.24, 7.39], [8.21, 2.47, 8.24], [0.28, 3.16, 2.7], [5.19, 0.85, 5.53], [4.36, 0.34, 1.4], [4.3, 3.13, 4.22], [1.25, 5.78, 5.13], [8.74, 1.68, 1.84], [3.44, 5.6, 3.69], [4.99, 8.33, 3.94], [3.87, 3.29, 1.43], [5.33, 2.78, 0.6], [5.83, 3.94, 5.95]], "C": [[5.7, 1.02, 4.09], [1.42, 0.19, 5.83], [4.6, 4.71, 4.26], [6.9, 3.1, 0.53], [8.48, 4.39, 1.98], [7.46, 5.12, 7.61], [7.87, 0.35, 4.96], [4.75, 0.09, 8.62], [6.03, 7.21, 4.66], [7.95, 7.0, 6.09], [4.88, 7.28, 6.68], [0.51, 8.35, 4.69], [2.47, 0.25, 0.87], [8.23, 4.0, 5.2], [1.72, 3.38, 3.3], [4.53, 5.44, 0.77], [5.12, 2.16, 3.28], [1.94, 7.26, 2.62], [0.33, 7.94, 0.94], [3.25, 5.4, 0.29], [0.17, 0.16, 2.18], [7.56, 8.66, 2.63], [2.4, 6.63, 8.72], [8.15, 6.7, 1.29], [7.0, 8.06, 5.65], [2.95, 3.87, 0.23], [1.82, 7.62, 1.12], [5.85, 8.52, 6.52], [4.76, 5.05, 5.79], [2.4, 6.22, 6.3], [4.79, 2.66, 7.88], [8.68, 8.47, 8.28], [0.6, 4.41, 5.93], [2.45, 0.8, 3.46], [0.86, 3.06, 8.01], [0.02, 6.86, 4.79], [7.16, 0.84, 3.7], [2.93, 8.64, 5.59], [4.64, 7.83, 2.46], [6.0, 0.21, 7.91], [1.36, 3.23, 6.56], [7.71, 2.29, 3.44], [0.2, 5.66, 2.02], [3.56, 3.31, 7.7], [1.63, 3.28, 0.36], [2.85, 3.47, 6.43], [3.34, 7.48, 6.43], [1.35, 5.9, 2.75], [8.12, 2.65, 4.77], [4.9, 4.32, 1.6], [3.76, 1.17, 6.0], [7.02, 5.82, 6.28], [7.32, 2.01, 6.99], [1.4, 6.28, 7.56], [2.11, 2.16, 4.32], [4.49, 1.86, 1.88], [3.37, 8.45, 4.18], [5.59, 6.31, 5.88], [7.11, 7.36, 2.24], [5.62, 6.42, 0.59], [2.46, 0.56, 8.23], [8.05, 1.66, 5.73], [6.17, 4.41, 2.36], [3.32, 7.19, 3.23], [2.07, 4.89, 3.45], [7.22, 4.36, 1.3], [3.33, 2.49, 5.29], [5.93, 2.75, 6.85], [7.05, 4.73, 5.15], [7.65, 1.79, 0.78], [1.21, 8.56, 3.29], [5.72, 7.16, 1.82]]}}, "density": {"method": "It's an input.", "g_per_cm3": 2.9}, "pressure": {"method": "The static pressure at that density, in r²SCAN+rVV10 by our DFT code.", "known_error": "It was within 1.5 GPa of VASP's in 19 films. It depends on the quench, and isn't a prediction of a deposited film's stress.", "gpa": 7.8}, "thermal_conductivity": {"method": "Calculated by the harmonic theory of Allen and Feldman, in r²SCAN+rVV10 without spin, by our plane-wave PAW DFT code. That relaxed the cell's atoms again at its volume, to 0.003 eV/Å, and found its force constants by perturbation theory, at 500 eV and the k-point (¼, ¼, ¼). They were interpolated to 4×4×4 wavevectors, with the long-ranged forces of the Born charges. A mode's diffusivity sums its couplings to the others by the heat flux, and we gave that sum's delta function a Gaussian's standard deviation of 2.7 meV, which is four spacings of the lower half of the modes. The modes have Bose–Einstein statistics, and the structure is frozen at every temperature. Anharmonicity, the long free paths of sound waves, any electrons' heat and a film's interfaces are left out.", "known_error": "It failed its check, and can read far too low. For 17 films of silicon nitride, silicon and carbon at room temperature, it gave a median 0.7 of the measured value, and 0.4 to 1.0 for eight in ten. It told them apart no better than one constant does. Hydrogenated silicon came out at a third of the measured value, and a bulk diamond-like carbon at under a tenth. Three carbon films read 0.8 to 1.5 at room temperature, and 0.4 to 0.9 at 100 K.", "cautions": ["Some of these results are doubtful; see the notes after them."], "at_300_k_w_per_m_k": 2.01, "along_x_y_and_z_at_300_k_w_per_m_k": [2.14, 1.95, 1.93], "by_temperature_w_per_m_k": {"100 K": 0.461, "150 K": 0.875, "200 K": 1.3, "250 K": 1.68, "300 K": 2.01, "400 K": 2.49, "500 K": 2.8, "600 K": 3.0}, "notes_on_the_results": {"cautions": ["In this cell, halving or doubling the Gaussian changes the value at 300 K by 13%.", "In this cell, halving or doubling the Gaussian changes the value at 100 K by 41%."]}}, "dielectric_response": {"method": "Perturbation theory in r²SCAN+rVV10 by our DFT code, on a shifted 2×2×2 mesh, with the ions' part from the harmonic modes at Γ. One soft mode can dominate that part in a cell.", "known_error": "These weren't checked against measurements, and defect levels in a quenched cell's gap can inflate them. In 16 cells the electronic constant was a median 7% above that of a method in VASP, and the static one 11%.", "electronic_dielectric_constant": 13.1, "static_dielectric_constant": 18.1, "mean_born_charges_e": {"B": 1.29, "C": -0.5}}, "run_times": ["r²SCAN+rVV10 relaxation, perturbation theory with a field and Allen–Feldman sums in our DFT code (100 atoms): 361 s on 16 vCPUs (AMD EPYC)."]}